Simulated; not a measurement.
{"formula": "RbK2Pb2F7", "space_group": "C2/m", "property": "refractive index and optical absorption", "method": {"name": "r²SCAN by independent particles, moved to HSE06's gap, without excitons, local fields, phonons or spin–orbit coupling", "program": "dft", "known_error": "In our tests on 54 crystals with direct gaps over 1.2 eV, it missed the refractive index measured below the gap by 3% on average, while Abbe numbers were about a quarter too high, and absorption near the edge was often only half the measured."}, "notes": ["If p, d or f levels of Pb form a band edge, spin–orbit coupling mixes them, which can brighten a weak or forbidden transition, though not one that parity forbids.", "The onsets share the error of HSE06's gap. In our tests on ten halides of Tl or Pb, HSE06 without spin–orbit coupling missed the measured gap by 0.3 eV on average, either way.", "In our tests on five halides of Tl or Pb, HSE06's gap with the coupling was 0.4 to 1.0 eV narrower than the measured one.", "Coordinates of k are in the reciprocal axes of the conventional cell.", "The remaining notes are on the crystal's structure and ground state.", "Without spin–orbit coupling, the gap in r²SCAN of a halide of Tl or Pb is typically about 10% too narrow.", "With spin–orbit coupling a gap in r²SCAN is usually too narrow, so it needn't be nearer the real one than the gap without."], "caution": "Some of these results are doubtful; see the notes after them.", "structure": {"cell": {"a": 5.799, "b": 7.34, "c": 12.19, "beta": 103.31}, "sites": [["Rb", "2a", 0, 0, 0], ["K", "4i", 0.1766, 0, 0.3805], ["Pb", "4i", 0.4101, 0, 0.7932], ["F", "2b", 0, 0.5, 0], ["F", "4i", 0.2793, 0, 0.5943], ["F", "8j", 0.0911, 0.1843, 0.7947]], "relaxed_in": "r²SCAN", "starting_structure": "a calculated one from the Alexandria database"}, "values": {"refractive_index_at_long_wavelengths": 1.58, "electronic_permittivity": 2.49, "refractive_index_at_589_nm": 1.6, "refractive_index_at_589_nm_by_polarisation": {"along b": 1.6, "at 3° from a": 1.6, "nearly perpendicular to the ab plane": 1.61}, "birefringence_at_long_wavelengths": 0.015, "birefringence_at_589_nm": 0.015, "abbe_number": 34, "onset_of_direct_absorption_at_1_per_μm_eV": 5.72, "onset_above_band_gap_eV": 0.72, "onset_of_direct_absorption_at_10_per_μm_eV": 5.77, "direct_absorption_at_589_nm_per_μm": 0, "efficiency_of_an_ideal_solar_cell_0.5_μm_thick_by_direct_absorption_percent": 0.0}, "ground_state": {"method": "r²SCAN", "program": "dft", "energy_above_hull_meV_per_atom": 67, "magnetic_order": "none"}, "notes_on_the_results": {"notes": ["Every transition is moved up by 0.78 eV, which makes the least direct gap 5.70 eV, as in HSE06. The band gap in HSE06 is 5.01 eV, and without phonons nothing is absorbed between the two.", "The transition across r²SCAN's least direct gap, at the zone-boundary point k = (0.5, 0.5, 0), is forbidden or nearly so: its Kane energy 2|p|²/m is under 0.01 eV. The first transition at that point whose mean Kane energy is 1 eV or more lies 0.22 eV higher. But absorption is strong just above that gap, so the transition across the least direct gap doesn't describe the edge.", "The polarisations' onsets lie close together: their spread, from where one reaches 1 per μm to where all do, is 0.06 eV.", "Up to 13 eV, the mean ε₂, smoothed by 0.1 eV, has peaks of 3.6 at 6.4 eV and 2.6 at 8.5 eV.", "Spin–orbit coupling, which is left out, narrows the least direct gap by 0.87 eV, and may move the onsets by as much."]}, "run_times": {"this_property": ["HSE06 single point with band energies (12 atoms, 30 k-points, bands at 7 k-points): 8 s on 16 vCPUs (AMD EPYC).", "r²SCAN single point with independent-particle optics (12 atoms, 75 k-points, 101 bands, k·p interpolation between the k-points): 58 s on 4 vCPUs (Intel Xeon).", "r²SCAN single point with independent-particle optics (12 atoms, 75 k-points, 1 k-point for the optics, 29 empty bands): 26 s on 4 vCPUs (Intel Xeon).", "Together these used 7.7 vCPU-minutes."]}}